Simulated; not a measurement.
{"formula": "CsCrI3", "space_group": "Pbcn", "property": "magnetic ordering temperature, exchange couplings and magnons", "method": {"name": "r²SCAN+U+rVV10 (U = 1 eV on Cr) fit to collinear orders' energies, with a classical Monte Carlo", "program": "The DFT code and UppASD 6.0.2", "known_error": "On oxides and fluorides with a U it was mostly too low, and came within a quarter of the measured ordering temperature for 7 of 9 in our first test but only 1 of 11 in a second, where it gave 0.1 to 2 times the measured one, and it was far too high for a ferromagnetic iodide."}, "notes": ["The couplings are from the energies of collinear orders, with the relaxed crystal held. 9 runs were made, in cells of up to 40 atoms. The k-meshes have 8 to 18 points.", "The magnons are from linear spin-wave theory without anisotropy.", "The Curie–Weiss temperature is much rougher than an ordering temperature, and can have the wrong sign where couplings compete.", "A coupling's neighbours are the number of such pairs that an atom of its first site has, on average.", "With the same couplings, quantum spins S would have mean-field and Curie–Weiss temperatures (S + 1)/S times as large as these classical ones.", "With a U the couplings and magnons may still be too strong. Classical spins order too low, which can hide that in the temperature.", "The values leave out spin–orbit coupling.", "The remaining notes are on the crystal's structure and ground state.", "In our tests on five chlorides and bromides, the gap in r²SCAN with a U was up to 1.5 eV too narrow.", "r²SCAN+U+rVV10 can choose the wrong magnetic order, or give one to a crystal that really has none."], "caution": "Some of these results are doubtful; see the notes after them.", "structure": {"cell": {"a": 8.145, "b": 13.855, "c": 6.936}, "sites": [["Cs", "4c", 0, 0.3357, 0.25], ["Cr", "4a", 0, 0, 0], ["I", "4c", 0, 0.841, 0.25], ["I", "8d", 0.25, 0.0858, 0.2122]], "relaxed_in": "r²SCAN+U+rVV10 (U = 1 eV on Cr)", "starting_structure": "a calculated one from the Materials Project"}, "values": {"neel_temperature_K": 23, "mean_field_temperature_K": 43, "curie_weiss_temperature_K": -25, "model_keeps_the_order": true, "magnon_bandwidth_meV": 6.7, "fastest_magnon_speed_km_per_s": 2.3, "slowest_magnon_speed_km_per_s": 1.4, "mean_spins_with_what_they_induce_μB": {"Cr": 4.0}, "chief_couplings": [{"pair": "Cr–Cr", "distance_Å": 3.47, "neighbours": 2, "spins": "opposed", "J_meV": -4.38}, {"pair": "Cr–Cr", "distance_Å": 8.04, "neighbours": 4, "spins": "parallel", "J_meV": 0.57}]}, "measured": ["Measured on CsCrI3 (P63/mmc): Curie-Weiss temperature -163 K (Curie-Weiss fit 77 to 300 K, magnetic susceptibility).", "Measured on CsCrI3 (β): Néel temperature 27 K (approximate).", "Measured on CsCrI3 (P63/mmc): Néel temperature 27 K (neutron diffraction)."], "ground_state": {"method": "r²SCAN+U+rVV10", "program": "dft", "energy_above_hull_meV_per_atom": 0, "magnetic_order": "antiferromagnetic"}, "notes_on_the_results": {"notes": ["They are fitted to E = −Σ J e·e over pairs of unit vectors, so a positive J favours parallel spins. There are 3 couplings, out to 8.0 Å, which take in those of longer bonds. Of the couplings, 1 is too small to tell from none, and taken as none. The fit misses the energies by 0.38 meV per spin, where those energies span 11 meV per spin. So large a misfit could hide weak couplings that matter, so the results are rough.", "All of one atom's couplings add up to: Cr +11.0 meV. In such a sum each counts as positive where it favours this order. In the model, parallel spins lie 8.8 meV per spin above this order, with the structure held.", "In the model this order is stable against every small turn, so no spiral, canting or other order lies lower."]}, "run_times": {"this_property": ["r²SCAN+U+rVV10 single point, 9 runs (spin-polarised): from 17 s (20 atoms, 18 k-points) to 54 s (40 atoms, 12 k-points) on 16 vCPUs (AMD EPYC), summing to 4.3 min.", "UppASD, classical Heisenberg Monte Carlo temperature scan with the model's ground state and spin waves (4 spins and 12 couplings per cell, supercells of some thousands of spins): 15 s on 16 vCPUs (Intel Xeon).", "Together these used 72 vCPU-minutes."]}}